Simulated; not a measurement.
{"formula": "ZrNiIr", "space_group": "Imma", "property": "relaxed structure and formation energy", "method": {"name": "r²SCAN", "program": "our DFT code", "known_error": "On alloys and other crystals with few anions or none in our tests, it missed measured formation enthalpies by 0.05 eV per atom and volumes by 1.5% on average. Its competing phases and elements may have used any of our builds. Put on one zero, their energies agreed within 0.13 meV per atom in nine of ten, but about one magnetic run in fifty ended in another state."}, "notes": ["A learned potential took the relaxation's first steps, and DFT finished it. No distortion of lower symmetry was looked for, except any that an order of spins or orbitals brings, so the crystal may be unstable against one.", "The values with spin–orbit coupling rest on a further run, with no atom moved. All the others leave it out. In our tests on six compounds, our DFT code and VASP differed by 0.01 eV per atom on average in the coupling's effect on the formation energy.", "The hull is built from a list of measured and predicted phases of these elements, in the same method. Most of those were relaxed by a learned potential and then loosely by DFT, which in a few left the potential's cell as it was.", "In our tests the cohesive energies of 22 transition metals missed by 0.4 eV per atom on average, and a compound carries its elements' errors in proportion.", "The states at the Fermi level are averaged over about 0.1 eV.", "The formation energy is relative to ω-Zr (lower in r²SCAN than its usual form), ferromagnetic fcc Ni and fcc Ir."], "values": {"formation_energy_eV_per_atom": -0.668, "energy_above_hull_meV_per_atom": 42, "cohesive_energy_eV_per_atom": 6.49, "band_gap_eV": 0.0, "states_at_fermi_level_per_eV_per_atom": 1.05, "unenhanced_sommerfeld_coefficient_mJ_per_K2_per_mol_of_atoms": 2.47, "density_g_per_cm3": 12.43, "volume_Å3_per_atom": 15.24, "magnetic_order": "none", "formation_energy_with_spin_orbit_eV_per_atom": -0.678, "band_gap_with_spin_orbit_eV": 0.0, "states_at_fermi_level_with_spin_orbit_per_eV_per_atom": 1.01, "dimensions_of_bonding": 3, "is_polar": false, "nearest_neighbours_Å": {"Ni–Ni": 2.43, "Ni–Ir": 2.53, "Zr–Ir": 2.9}, "neighbours": {"Zr": "6 Ir (4 at 2.90 and 2 at 3.00 Å), 6 Ni (2 at 2.90 and 4 at 3.05 Å) and 4 Zr (2 at 3.05 and 2 at 3.15 Å)", "Ni": "2 Ni at 2.43 Å, 4 Ir at 2.53 Å and 6 Zr (2 at 2.90 and 4 at 3.05 Å) [icosahedron]", "Ir": "4 Ni at 2.53 Å, 2 Ir at 2.64 Å and 6 Zr (4 at 2.90 and 2 at 3.00 Å) [icosahedron]"}, "lowest_mixture_of_other_formulas": [{"formula": "ZrNi3", "space_group": "P6_3/mmc", "share_of_atoms": 0.444, "formation_energy_eV_per_atom": -0.441, "structure_is_from": "the Materials Project"}, {"formula": "ZrIr2", "space_group": "I4_1/amd", "share_of_atoms": 0.333, "formation_energy_eV_per_atom": -0.863, "structure_is_from": "Alexandria"}, {"formula": "ZrIr", "space_group": "Cmcm", "share_of_atoms": 0.222, "formation_energy_eV_per_atom": -0.972, "structure_is_from": "the Materials Project"}], "energy_above_that_mixture_meV_per_atom": 32}, "structure": {"cell": {"a": 4.865, "b": 5.288, "c": 7.106}, "sites": [["Zr", "4e", 0, 0.25, 0.6204], ["Ni", "4c", 0.25, 0.25, 0.25], ["Ir", "4a", 0, 0, 0]], "relaxed_in": "r²SCAN", "before_relaxation": {"source": "a calculated one from the Alexandria database", "space_group": "Imma", "cell": {"a": 4.916, "b": 5.311, "c": 7.17}, "sites": [["Zr", "4e", 0, 0.25, 0.6212], ["Ni", "4c", 0.25, 0.25, 0.25], ["Ir", "4a", 0, 0, 0]]}}, "notes_on_the_results": {"notes": ["The crystal lies 42 meV per atom above another structure of this formula, one from OQMD in space group P6_3/mmc. That structure has a formation energy of −0.710 eV per atom and 15.0 Å³ per atom, and is listed with 6 atoms in its primitive cell. On its own mesh of k-points, that structure's gap is zero in r²SCAN.", "No lower state came from starting with parallel or opposed spins."]}, "run_times": {"relaxation_and_ground_state": ["The learned potential PET-OMat, first guess at the structure, which DFT may not use (6 atoms): 6 s on 4 vCPUs (AMD EPYC).", "Our DFT code, r²SCAN single point, 14 runs: from 10 s (6 atoms, 7×7×7 k-mesh, light settings) to 50 s (12 atoms, 192 k-points, spin-polarised, light settings) on 4 vCPUs (Intel Xeon), summing to 4.8 min.", "Our DFT code, r²SCAN single point, 3 runs (spin-polarised, light settings): from 12 s to 34 s (both of those: 12 atoms, 192 k-points) on 16 vCPUs, summing to 59 s.", "Our DFT code, r²SCAN relaxation (6 atoms, 432 k-points, 4 steps): 24 s on 4 vCPUs (Intel Xeon).", "Our DFT code, r²SCAN single point with band energies (6 atoms, 8×8×8 k-mesh, bands at 369 k-points): 10 s on 16 vCPUs (Intel Xeon).", "Our DFT code, r²SCAN single point with density of states (6 atoms, 192 k-points, 1,536-point k-mesh for the density of states): 33 s on 4 vCPUs (Intel Xeon).", "Our DFT code, r²SCAN+SOC single point with density of states (6 atoms, 192 k-points, 1,536-point k-mesh for the density of states): 34 s on 16 vCPUs (Intel Xeon).", "Together these used 51 vCPU-minutes."]}}